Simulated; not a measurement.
{"formula": "C14H9IN4O2", "space_group": "P-1", "property": "Bader charges", "method": {"name": "r²SCAN+rVV10, with Bader's analysis of the density", "program": "our DFT code", "known_error": "In our tests on over 100 crystals, our DFT code's and VASP's mean charges of an element differed by 0.01 e in the median, and by about 0.3 e at most, in perchlorates, where our DFT code's match a calculation with all the electrons."}, "notes": ["Sites are numbered by element in the order of the structure's list, and are given only where an element's atoms differ by 0.05 e or more.", "A Bader charge is not an oxidation state: in a salt it's usually smaller, and in an alloy it also counts how the atoms share the space.", "Our own script averages the atoms' charges, and gives any maximum of the density on a bond between two like atoms of a non-metal or metalloid to those atoms.", "The values leave out spin–orbit coupling."], "caution": "The crystal's structure or ground state is in some doubt; see the notes after the results.", "structure": {"cell": {"a": 8.308, "b": 8.608, "c": 9.912, "alpha": 85.77, "beta": 71.69, "gamma": 71.13}, "sites": [["C", "2i", 0.0078, 0.1003, 0.1557], ["C", "2i", 0.0111, 0.7094, 0.6675], ["C", "2i", 0.0446, 0.2359, 0.1919], ["C", "2i", 0.0884, 0.9805, 0.7404], ["C", "2i", 0.1073, 0.7936, 0.5664], ["C", "2i", 0.1484, 0.9271, 0.5995], ["C", "2i", 0.1887, 0.4499, 0.09], ["C", "2i", 0.2727, 0.4781, 0.9511], ["C", "2i", 0.3414, 0.7303, 0.9838], ["C", "2i", 0.3544, 0.605, 0.895], ["C", "2i", 0.4155, 0.8528, 0.9274], ["C", "2i", 0.4447, 0.6039, 0.7498], ["C", "2i", 0.4831, 0.2716, 0.3045], ["C", "2i", 0.4966, 0.1452, 0.2176], ["H", "2i", 0.0157, 0.3943, 0.3653], ["H", "2i", 0.0567, 0.0603, 0.0454], ["H", "2i", 0.1172, 0.085, 0.7701], ["H", "2i", 0.1651, 0.5109, 0.1888], ["H", "2i", 0.2247, 0.9871, 0.5164], ["H", "2i", 0.2744, 0.7324, 0.0971], ["H", "2i", 0.4017, 0.9506, 0.9972], ["H", "2i", 0.4431, 0.0464, 0.2609], ["H", "2i", 0.4545, 0.507, 0.681], ["O", "2i", 0.116, 0.6318, 0.3874], ["O", "2i", 0.2631, 0.8061, 0.3301], ["N", "2i", 0.138, 0.3176, 0.082], ["N", "2i", 0.1669, 0.74, 0.4177], ["N", "2i", 0.1874, 0.2655, 0.9443], ["N", "2i", 0.2678, 0.3622, 0.8665], ["I", "2i", 0.3652, 0.2765, 0.5265]], "relaxed_in": "r²SCAN+rVV10", "starting_structure": "a measured one from the Crystallography Open Database"}, "values": {"mean_charges_e": {"C": 0.09, "H": 0.1, "O": -0.5, "N": -0.32, "I": 0.15}, "charges_of_unlike_sites_e": {"C1": 0.01, "C2": 0.04, "C3": 0.36, "C4": 0.01, "C5": 0.23, "C6": 0.01, "C7": 0.4, "C8": 0.47, "C9": -0.03, "C10": 0.01, "C11": -0.03, "C12": 0.01, "C13": -0.27, "C14": -0.01, "H1": 0.14, "H2": 0.1, "H3": 0.1, "H4": 0.18, "H5": 0.11, "H6": 0.09, "H7": 0.05, "H8": 0.08, "H9": 0.09, "N1": -0.94, "N2": 0.36, "N3": -0.1, "N4": -0.61}, "mean_basin_volumes_Å3": {"C": 10.2, "H": 6.0, "O": 16.1, "N": 11.5, "I": 42.7}}, "ground_state": {"method": "r²SCAN+rVV10", "program": "our DFT code", "energy_above_hull_meV_per_atom": 403, "magnetic_order": "none"}, "notes_on_the_results": {"notes": ["The remaining notes are on the crystal's structure and ground state.", "Its volume ends 6% smaller than in the measured structure from which it began. The calculation leaves out thermal and zero-point expansion.", "In our tests on crystals of molecules, so narrow a gap in r²SCAN+rVV10 was typically 25 to 40% narrower than HSE06's, which may itself be too narrow."]}, "run_times": {"this_property": ["Our DFT code, r²SCAN+rVV10 single point with Bader charges (60 atoms, 75 k-points): 45 s on 16 vCPUs (Intel Xeon)."]}}